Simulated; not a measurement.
{"formula": "Ca2RhVO6", "space_group": "P2_1/c", "property": "relaxed structure and formation energy", "method": {"name": "r²SCAN", "program": "dft", "known_error": "On oxides and halides in our tests, it missed measured formation enthalpies by 0.07 eV per atom and volumes by 1% on average. Its competing phases and elements may have used any of our builds. Put on one zero, their energies agreed within 0.13 meV per atom in nine of ten, but about one magnetic run in fifty ended in another state."}, "notes": ["A learned potential took the relaxation's first steps, and DFT finished it. No distortion of lower symmetry was looked for, except any that an order of spins or orbitals brings, so the crystal may be unstable against one.", "The hull is built from a list of measured and predicted phases of these elements, in the same method. Most of those were relaxed by a learned potential and then loosely by DFT, which in a few left the potential's cell as it was.", "In our tests the cohesive energies of 22 transition metals missed by 0.4 eV per atom on average, and a compound carries its elements' errors in proportion.", "A label such as O1 counts that element's sites, in the structure's order.", "The formation energy is relative to fcc Ca, fcc Rh, bcc V and O₂ molecules.", "Our list of phases has no other structure of this formula, so none was compared."], "caution": "Some of these results are doubtful; see the notes after them.", "structure": {"cell": {"a": 5.304, "b": 5.432, "c": 9.218, "beta": 124.94}, "sites": [["Ca", "4e", 0.2372, 0.0518, 0.7489], ["Rh", "2a", 0, 0, 0], ["V", "2d", 0.5, 0, 0.5], ["O", "4e", 0.1717, 0.1963, 0.4588], ["O", "4e", 0.2617, 0.7158, 0.4557], ["O", "4e", 0.3425, 0.0188, 0.2596]], "relaxed_in": "r²SCAN", "before_relaxation": {"source": "a calculated one from the Alexandria database", "space_group": "P2_1/c", "cell": {"a": 5.366, "b": 5.52, "c": 9.328, "beta": 124.83}, "sites": [["Ca", "4e", 0.2357, 0.0545, 0.7486], ["Rh", "2a", 0, 0, 0], ["V", "2d", 0.5, 0, 0.5], ["O", "4e", 0.1671, 0.1943, 0.4567], ["O", "4e", 0.2607, 0.7145, 0.4525], ["O", "4e", 0.348, 0.0223, 0.2593]]}}, "values": {"formation_energy_eV_per_atom": -2.519, "energy_above_hull_meV_per_atom": 62, "cohesive_energy_eV_per_atom": 5.65, "band_gap_eV": 0.61, "gap_is_direct": false, "least_direct_gap_eV": 0.64, "density_g_per_cm3": 5.03, "volume_Å3_per_atom": 10.88, "magnetic_order": "none", "dimensions_of_bonding": 3, "is_polar": false, "nearest_neighbours_Å": {"V–O": 1.87, "Rh–O": 2.01, "Ca–O": 2.31}, "neighbours": {"Ca": "8 O at 2.31 to 2.64 Å [2 more O at 3.05 to 3.14 Å]", "Rh": "6 O (2 at 2.01, 2 at 2.02 and 2 at 2.03 Å) [RhO₆ octahedron]", "V": "6 O (2 at 1.87 and 4 at 1.89 Å) [VO₆ octahedron]", "O1": "1 V at 1.89 Å, 1 Rh at 2.02 Å (V–O–Rh 152°) and 3 Ca (1 at 2.33, 1 at 2.55 and 1 at 2.61 Å)", "O2": "1 V at 1.89 Å, 1 Rh at 2.03 Å (V–O–Rh 152°) and 3 Ca (1 at 2.34, 1 at 2.54 and 1 at 2.64 Å)", "O3": "1 V at 1.87 Å, 1 Rh at 2.01 Å (V–O–Rh 153°) and 2 Ca at 2.31 and 2.39 Å"}, "shortest_distances_of_other_pairs_Å": {"Ca–Rh": 3.08, "Ca–V": 3.09, "Ca–Ca": 3.71, "Rh–V": 3.78}, "lowest_mixture_of_other_formulas": [{"formula": "Ca10V6O25", "space_group": "P-6", "share_of_atoms": 0.512, "formation_energy_eV_per_atom": -3.093, "structure_is_from": "the Materials Project"}, {"formula": "CaRh2O4", "space_group": "Pnma", "share_of_atoms": 0.35, "formation_energy_eV_per_atom": -1.662, "structure_is_from": "the Materials Project"}, {"formula": "Ca2V2O7", "space_group": "P-1", "share_of_atoms": 0.138, "formation_energy_eV_per_atom": -3.016, "structure_is_from": "the Materials Project"}], "energy_above_that_mixture_meV_per_atom": 62}, "notes_on_the_results": {"notes": ["With a gap as narrow as this crystal's, r²SCAN can put the wrong valley lowest, as it does in Ge.", "Through its 8 O, Ca shares faces with 1 Rh and 1 V, edges with 4 Ca, 2 Rh and 2 V, and corners with 6 Ca, 1 Rh and 1 V. Through its 6 O, Rh shares faces with 2 Ca, edges with 4 Ca, and corners with 2 Ca and 6 V. Through its 6 O, V shares faces with 2 Ca, edges with 4 Ca, and corners with 2 Ca and 6 Rh.", "No lower state came from starting with parallel spins.", "The band gap is indirect, from a point near k = (0.38, 0.33, −0.25) to a point near k = (0.02, 0, 0.42). The least direct gap lies at a point near k = (0.24, 0.24, −0.27). Here k is in the reciprocal axes of the conventional cell.", "In our tests on compounds of Rh, Ir, Pd, Pt or Au with oxygen or a halogen, so narrow a gap in r²SCAN was typically 45 to 65% narrower than HSE06's, which may itself be too wide."]}, "run_times": {"relaxation_and_ground_state": ["The learned potential PET-OMat, first guess at the structure, which DFT may not use (20 atoms): 11 s on 4 vCPUs (AMD EPYC).", "r²SCAN single point, 3 runs (20 atoms): from 9 s (60 k-points, light settings) to 18 s (60 k-points, spin-polarised, light settings) on 4 vCPUs (AMD EPYC), summing to 44 s.", "r²SCAN single point, 2 runs (20 atoms): 10 s (192 k-points) and 10 s (200 k-points) on 16 vCPUs (AMD EPYC).", "r²SCAN relaxation (20 atoms, 96 k-points, 5 steps): 11 s on 16 vCPUs (AMD EPYC).", "r²SCAN single point with band energies, 3 runs (20 atoms, 96 k-points): from 10 s (bands at 78 k-points) to 14 s (bands at 182 k-points) on 16 vCPUs (AMD EPYC), summing to 35 s.", "Together these used 21 vCPU-minutes."]}}